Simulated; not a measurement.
{"material": "amorphous SiO₂/largely crystalline HfO₂ with an oxide layer of 50% Na and 50% Tc, at 10.9×10¹⁴ cations/cm²", "family": "thinner and thicker dipole layers between amorphous silica and largely crystalline hafnia", "design": {"dopant": "Na", "codopant": "Tc", "share": 50, "cations": 12}, "added_cations_1e14_per_cm2": {"Na": 5.44, "Tc": 5.44}, "method": "Learned potentials made this structure. NEP89 quenched the two films, and PET-MAD relaxed them, and then, with every mass set to 25 u, melted the middle of the stack at 5000 K, held it at 3200 K for 4.5 ps, cooled it to 1400 K in 9 ps and then to 100 K, and relaxed it. r²SCAN at 500 eV (PAW, Γ point, dipole correction) then relaxed it for up to 12 steps, towards 0.12 eV/Å. Atoms tagged 0 stayed where the potentials put them, and those tagged 2 moved as one body. The undoped stacks' and crystalline oxides' values were calculated beforehand in the DFT code, with the same PAW files. A threshold shift is the vacuum step of a blank, which is the same stack with a layer of HfO₂, less this stack's. In trials with Tc alone, at eight cations a cell, no chain of bonds joined the silica to the hafnia in 8 of 11 cells. The shift of such a cell is that of two separate faces with the oxide between them, and not of a bonded gate stack. The blank's layer has as many cations as this one. What HSE06 adds to the blank is taken from a blank with eight. No cell was tested for whether bonds still join the silica to the hafnia.", "check_against_measurements": "At this dose the method failed its check. With La, Al and Y, mean shifts from the blank were 0.37 V off, where predicting no shift gives 0.29, though the three came out in the measured order. From the stack with no layer, which wasn't the check's zero, they were 0.20 V off. The measured values were interpolated or scaled from other doses, and the other elements and quantities are unchecked at this one. No measured shift was compared for Na. No measured shift was compared for Tc.", "limits": "There is no silicon channel, gate metal or fixed charge, and the layer was put at the interface by hand. The potentials have no explicit long-range electrostatics. PET-MAD's energies favour large dipoles more than r²SCAN's do, so it probably exaggerates differences between layers. The slab's free faces can set its gap. The melt's height is fixed by an assumed volume for each oxide, which the added thickness mostly repeats.", "note": "This is one small glass. Its step scatters from glass to glass by 0.6 to 1.2 V, depending on the layer, so only the mean of many is a prediction. A state's shares are as the DFT code divides it among the atoms, and another division would give other shares.", "zero_of_the_shifts": "The blank only adds HfO₂ to HfO₂, which should shift nothing, yet its vacuum step lies 0.41 ± 0.05 V from that of the stack with no layer, for an unknown cause. So the zero of these shifts is unsure by about that much, and those from the blank were mostly more negative than the measured ones.", "r2SCAN": {"vacuum_step_hafnia_less_silica_eV": -0.204, "slab_gap_eV": 1.504, "highest_filled_state_shares": {"O": 0.93, "Si": 0.06, "Hf": 0.0, "Na": 0.01, "Tc": 0.0}, "lowest_empty_state_shares": {"O": 0.49, "Si": 0.0, "Hf": 0.01, "Na": 0.0, "Tc": 0.49}, "threshold_shift_V": -1.321, "largest_force_left_eV_per_angstrom": 1.053, "dopants": {"Na": {"effective_coordination_number": 4.67, "oxygen_bond_angstrom": 2.357, "share_of_its_oxygens_on_Si": 0.16, "share_of_its_oxygens_on_Hf": 0.56}, "Tc": {"effective_coordination_number": 3.89, "oxygen_bond_angstrom": 1.708, "share_of_its_oxygens_on_Si": 0.08, "share_of_its_oxygens_on_Hf": 0.25}}, "Si_O_Si_bridges": 46, "oxygens_on_one_Si": 4, "O_O_bonds": 0}, "structure_from_the_learned_potentials": {"cell_angstrom": [10.5, 10.5, 32.0], "elements": "O O Si Si O O O O O Si O O O Si Si Si O O Si O Si O O Si O Si O Si O O O O O O O Si Si O Si O Si Si Si O O O Si Si O Si O O O O Si O O Si O O O O O O Si O O O O O Si O Hf O O O O Hf Hf Hf O O O O O Hf O Hf O Hf O O O O Hf Hf O O Hf O O O Hf Hf Hf O O O O Hf O O Hf O O Hf Hf O O O O O O O O Hf O Hf O O O O Hf O O O Hf Hf O Hf O O Hf O Na Na O O O Tc O Tc O O O O Tc O O Tc O O Tc O O O Na O Na O Na Tc O O O Na O O O O", "tags": "010111000101001111101011001110110110000000100001010000011011101101010011221212221111212121112222121211121222112221121122122111121112122122211212111111111111111111111111111111111111", "positions_angstrom": [[4.548, 9.423, 6.205], [9.836, 3.449, 9.305], [1.286, 8.733, 8.814], [0.692, 2.62, 9.621], [4.216, 1.749, 13.455], [3.406, 0.812, 10.372], [8.358, 1.677, 8.376], [8.595, 7.397, 7.669], [8.01, 4.345, 7.481], [4.498, 6.454, 10.184], [7.079, 8.586, 5.716], [0.824, 1.573, 10.89], [4.397, 6.359, 8.592], [4.321, 5.8, 7.096], [5.501, 8.404, 12.047], [3.684, 0.228, 13.375], [8.919, 8.666, 9.928], [7.675, 5.184, 12.392], [9.078, 5.867, 11.822], [0.946, 1.65, 8.358], [9.356, 7.292, 9.133], [2.76, 8.645, 8.127], [5.919, 1.334, 9.618], [3.911, 3.402, 13.613], [8.089, 6.135, 5.49], [7.242, 4.876, 6.136], [6.931, 9.033, 11.621], [4.389, 1.884, 9.668], [4.751, 9.626, 12.819], [6.336, 0.711, 5.234], [4.626, 7.986, 10.726], [3.189, 5.731, 10.822], [6.229, 2.314, 7.273], [5.744, 7.018, 12.894], [2.707, 3.669, 12.442], [0.662, 1.818, 6.747], [0.393, 9.435, 6.14], [3.767, 2.085, 8.207], [6.037, 2.273, 5.675], [2.039, 2.406, 6.171], [8.977, 3.139, 7.944], [6.831, 1.205, 8.274], [1.967, 0.369, 10.958], [0.237, 0.528, 5.841], [6.647, 10.227, 7.652], [4.456, 2.57, 5.534], [3.451, 2.866, 6.79], [8.508, 8.748, 11.485], [1.895, 8.942, 5.698], [2.995, 4.134, 10.912], [9.952, 2.892, 6.662], [6.951, 3.549, 5.164], [3.434, 4.455, 7.072], [9.718, 8.455, 5.546], [8.378, 7.651, 6.082], [4.316, 3.298, 10.439], [1.798, 3.744, 9.906], [3.227, 8.516, 6.553], [9.33, 10.023, 12.155], [10.326, 5.118, 12.405], [2.28, 0.122, 12.528], [3.613, 6.975, 6.225], [5.2, 4.326, 13.08], [5.766, 5.618, 10.741], [6.135, 9.835, 6.155], [8.966, 6.076, 10.143], [0.512, 7.299, 8.991], [8.984, 7.46, 12.321], [0.296, 9.447, 7.753], [5.799, 5.492, 6.53], [6.093, 5.484, 12.342], [1.422, 9.553, 10.204], [1.392, 0.185, 25.306], [5.227, 8.939, 24.827], [6.274, 9.294, 21.108], [0.023, 0.188, 26.779], [3.623, 5.466, 21.024], [9.229, 1.934, 26.407], [1.391, 7.185, 25.305], [9.229, 8.933, 26.409], [1.158, 3.657, 23.128], [3.868, 3.705, 22.836], [1.249, 8.929, 21.433], [7.131, 8.909, 16.892], [5.272, 7.188, 26.785], [4.922, 1.913, 22.71], [8.084, 0.184, 26.835], [5.059, 5.482, 22.643], [2.504, 1.935, 25.023], [2.394, 3.714, 21.392], [9.088, 0.25, 23.103], [6.226, 0.228, 18.72], [0.024, 7.188, 26.78], [8.083, 3.685, 26.834], [3.976, 8.933, 26.41], [6.64, 7.185, 25.312], [6.385, 3.621, 23.188], [10.476, 5.44, 24.822], [2.358, 7.144, 21.476], [7.752, 1.935, 25.023], [1.104, 5.462, 21.212], [6.37, 0.185, 23.215], [10.233, 1.991, 22.706], [1.391, 3.685, 25.306], [2.317, 0.248, 21.53], [8.083, 7.184, 26.836], [5.272, 0.187, 26.784], [7.752, 5.436, 25.022], [8.992, 9.362, 20.992], [5.214, 8.985, 19.411], [7.754, 8.934, 25.023], [5.272, 3.687, 26.786], [3.976, 5.434, 26.412], [6.287, 7.208, 23.154], [1.071, 1.943, 21.188], [3.976, 1.934, 26.412], [7.72, 0.246, 21.619], [3.739, 8.826, 20.827], [10.477, 8.939, 24.823], [5.226, 5.44, 24.828], [1.596, 4.788, 16.735], [0.023, 3.686, 26.778], [2.831, 3.686, 26.834], [6.365, 5.176, 21.137], [8.841, 1.902, 21.083], [10.124, 8.918, 22.63], [3.262, 3.827, 14.969], [6.641, 0.184, 25.312], [1.12, 0.31, 23.162], [9.09, 3.83, 22.746], [3.808, 7.218, 22.86], [2.832, 0.184, 26.834], [5.073, 8.868, 22.728], [10.476, 1.94, 24.821], [2.505, 8.935, 25.019], [1.177, 7.114, 23.196], [9.228, 5.435, 26.408], [6.64, 3.685, 25.312], [5.225, 1.94, 24.828], [7.511, 3.578, 21.48], [9.192, 7.113, 22.522], [2.83, 7.184, 26.833], [10.294, 5.513, 22.74], [2.504, 5.435, 25.021], [5.092, 2.184, 19.183], [7.599, 7.252, 20.895], [0.549, 9.002, 14.295], [3.587, 1.912, 21.054], [7.173, 3.401, 18.957], [3.393, 8.224, 15.122], [6.302, 1.915, 21.219], [2.615, 3.631, 17.47], [2.976, 7.319, 13.755], [9.886, 3.194, 18.151], [4.967, 7.858, 15.522], [2.404, 7.65, 16.384], [9.896, 10.159, 13.894], [8.986, 4.921, 20.224], [5.956, 7.361, 19.081], [7.223, 0.055, 17.225], [6.511, 1.004, 16.023], [8.563, 9.942, 14.89], [2.015, 9.19, 18.259], [4.317, 3.951, 17.607], [3.28, 10.055, 14.844], [1.782, 10.481, 19.414], [1.528, 5.403, 14.251], [8.813, 0.55, 17.602], [0.388, 3.042, 12.771], [2.196, 3.669, 19.187], [5.131, 5.401, 19.17], [8.657, 4.263, 18.63], [0.003, 1.225, 14.13], [3.844, 0.104, 22.859], [2.311, 2.028, 17.008], [10.295, 1.218, 19.296], [1.759, 7.727, 19.127], [8.445, 5.453, 17.467], [0.841, 9.528, 17.112], [3.73, 9.4, 17.864]]}, "structure_after_r2SCAN": {"cell_angstrom": [10.5, 10.5, 32.0], "elements": "O O Si Si O O O O O Si O O O Si Si Si O O Si O Si O O Si O Si O Si O O O O O O O Si Si O Si O Si Si Si O O O Si Si O Si O O O O Si O O Si O O O O O O Si O O O O O Si O Hf O O O O Hf Hf Hf O O O O O Hf O Hf O Hf O O O O Hf Hf O O Hf O O O Hf Hf Hf O O O O Hf O O Hf O O Hf Hf O O O O O O O O Hf O Hf O O O O Hf O O O Hf Hf O Hf O O Hf O Na Na O O O Tc O Tc O O O O Tc O O Tc O O Tc O O O Na O Na O Na Tc O O O Na O O O O", "tags": "010111000101001111101011001110110110000000100001010000011011101101010011221212221111212121112222121211121222112221121122122111121112122122211212111111111111111111111111111111111111", "positions_angstrom": [[4.548, 9.423, 6.205], [9.831, 3.447, 9.303], [1.286, 8.733, 8.814], [0.696, 2.634, 9.614], [4.208, 1.821, 13.398], [3.412, 0.848, 10.39], [8.358, 1.677, 8.376], [8.595, 7.397, 7.669], [8.01, 4.345, 7.481], [4.5, 6.492, 10.18], [7.079, 8.586, 5.716], [0.838, 1.601, 10.889], [4.397, 6.359, 8.592], [4.321, 5.8, 7.096], [5.476, 8.434, 12.061], [3.688, 0.3, 13.362], [8.91, 8.669, 9.929], [7.662, 5.217, 12.391], [9.065, 5.859, 11.789], [0.946, 1.65, 8.358], [9.353, 7.298, 9.132], [2.76, 8.645, 8.127], [5.922, 1.342, 9.617], [3.864, 3.473, 13.567], [8.089, 6.135, 5.49], [7.242, 4.876, 6.136], [6.925, 9.028, 11.642], [4.397, 1.904, 9.666], [4.721, 9.653, 12.828], [6.336, 0.711, 5.234], [4.615, 8.022, 10.725], [3.191, 5.758, 10.806], [6.229, 2.314, 7.273], [5.693, 7.048, 12.914], [2.683, 3.667, 12.348], [0.662, 1.818, 6.747], [0.393, 9.435, 6.14], [3.767, 2.085, 8.207], [6.037, 2.273, 5.675], [2.039, 2.406, 6.171], [8.977, 3.139, 7.944], [6.831, 1.205, 8.274], [1.971, 0.39, 10.963], [0.237, 0.528, 5.841], [6.647, 10.227, 7.652], [4.456, 2.57, 5.534], [3.451, 2.866, 6.79], [8.502, 8.745, 11.489], [1.895, 8.942, 5.698], [2.997, 4.156, 10.846], [9.952, 2.892, 6.662], [6.951, 3.549, 5.164], [3.434, 4.455, 7.072], [9.718, 8.455, 5.546], [8.378, 7.651, 6.082], [4.336, 3.348, 10.379], [1.812, 3.763, 9.828], [3.227, 8.516, 6.553], [9.307, 10.024, 12.178], [10.325, 5.089, 12.313], [2.269, 0.142, 12.54], [3.613, 6.975, 6.225], [5.177, 4.361, 13.025], [5.782, 5.686, 10.736], [6.135, 9.835, 6.155], [8.934, 6.075, 10.114], [0.512, 7.299, 8.991], [8.998, 7.449, 12.295], [0.296, 9.447, 7.753], [5.799, 5.492, 6.53], [6.081, 5.526, 12.342], [1.43, 9.573, 10.198], [0.281, 1.975, 25.28], [4.116, 10.729, 24.801], [5.149, 11.139, 21.048], [-1.087, 1.979, 26.753], [2.529, 7.225, 21.001], [8.118, 3.725, 26.38], [0.281, 8.975, 25.279], [8.118, 10.723, 26.383], [0.063, 5.433, 23.105], [2.776, 5.479, 22.821], [0.125, 10.699, 21.41], [6.765, 10.481, 16.991], [4.161, 8.978, 26.759], [3.831, 3.692, 22.674], [6.973, 1.975, 26.808], [3.963, 7.286, 22.608], [1.393, 3.725, 24.996], [1.31, 5.491, 21.413], [7.997, 2.037, 23.091], [5.183, 1.844, 18.365], [-1.086, 8.978, 26.753], [6.973, 5.476, 26.807], [2.866, 10.724, 26.384], [5.53, 8.975, 25.285], [5.283, 5.401, 23.152], [9.366, 7.231, 24.796], [1.226, 8.916, 21.434], [6.641, 3.725, 24.996], [0.015, 7.223, 21.198], [5.267, 1.977, 23.181], [9.153, 3.767, 22.686], [0.281, 5.475, 25.279], [1.221, 2.0, 21.492], [6.972, 8.974, 26.81], [4.162, 1.977, 26.757], [6.642, 7.226, 24.996], [7.853, 11.092, 21.011], [4.105, 10.817, 19.37], [6.644, 10.724, 24.997], [4.162, 5.477, 26.759], [2.865, 7.225, 26.385], [5.176, 9.015, 23.11], [0.003, 3.721, 21.155], [2.866, 3.724, 26.386], [6.656, 2.037, 21.612], [2.582, 10.725, 20.749], [9.367, 10.73, 24.796], [4.115, 7.23, 24.802], [0.921, 5.854, 16.323], [-1.087, 5.476, 26.751], [1.721, 5.476, 26.807], [5.291, 6.97, 21.111], [7.768, 3.696, 21.063], [9.016, 10.683, 22.626], [3.156, 3.973, 14.856], [5.53, 1.974, 25.285], [0.031, 2.092, 23.121], [7.993, 5.6, 22.757], [2.714, 9.038, 22.765], [1.721, 1.975, 26.808], [3.973, 10.68, 22.702], [9.366, 3.73, 24.794], [1.394, 10.726, 24.993], [0.071, 8.892, 23.162], [8.117, 7.225, 26.381], [5.53, 5.476, 25.285], [4.115, 3.73, 24.801], [6.427, 5.367, 21.488], [8.075, 8.875, 22.545], [1.72, 8.975, 26.806], [9.184, 7.285, 22.727], [1.393, 7.226, 24.994], [4.252, 3.84, 19.125], [6.49, 9.066, 20.906], [0.405, 9.15, 14.436], [2.505, 3.69, 20.998], [6.119, 5.278, 18.924], [3.303, 8.524, 15.485], [5.227, 3.702, 21.176], [1.66, 5.044, 17.592], [2.804, 7.478, 14.252], [8.776, 5.234, 17.957], [4.833, 8.059, 15.964], [2.276, 8.387, 16.828], [9.702, 10.219, 13.964], [7.953, 6.71, 20.28], [4.761, 9.171, 19.024], [6.547, 1.624, 17.195], [6.2, 2.324, 15.697], [8.315, 9.902, 14.832], [0.894, 10.782, 18.286], [3.332, 5.438, 17.747], [3.333, 10.274, 14.896], [0.452, 12.122, 19.292], [1.531, 5.569, 13.958], [7.96, 2.305, 17.827], [0.431, 3.05, 12.873], [0.954, 5.482, 19.131], [4.01, 7.168, 19.154], [7.565, 6.211, 18.647], [-0.312, 1.328, 14.178], [2.73, 1.9, 22.832], [1.465, 3.376, 17.424], [9.368, 3.363, 19.232], [0.743, 9.32, 19.18], [7.295, 7.541, 17.665], [-0.101, 10.727, 16.951], [2.562, 11.016, 17.833]]}, "run_times": ["melt and quench of 2 cells with the learned potential PET-MAD, 64 runs (180 atoms): 3,535 to 6,091 s each on 4 vCPUs (AMD EPYC).", "r²SCAN relaxation, 128 runs (180 atoms): 208 to 1,401 s each on 16 vCPUs (AMD EPYC, Intel Xeon).", "HSE06 single point (180 atoms): 2,008 s on 16 vCPUs (AMD EPYC)."]}